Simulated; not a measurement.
{"subject": "α-Ga₂O₃ with Ti on 1.56% of the Ga sites (6.5×10²⁰ cm⁻³)", "series": ["Dopants on 1.56% of the Ga sites of α-Ga₂O₃ (6.5×10²⁰ cm⁻³)", "Ti on Ga in α-Ga₂O₃"], "host": {"name": "α-Ga₂O₃", "space_group": "R-3c", "conventional_vectors_ang": {"a": [4.986, 0.0, 0.0], "b": [-2.493, 4.318, 0.0], "c": [0.0, 0.0, 13.444]}, "about": "Its lattice was relaxed beforehand in our DFT code, with r²SCAN.", "conduction_edge_at": "Γ", "valence_edge_at": "0.45 of the way from Γ to X"}, "cell": {"about": "One neutral dopant in a periodic cell with the undoped lattice, so the dopants form an ordered array, all of them substitutional, with no pairs, clusters or compensating defects. It doesn't show whether so much can be dissolved, or how much of it would be active in a real sample. In particular, one neutral dopant can't form a negative DX centre by taking another's electron.", "formula": "Ga63O96Ti", "nearest_dopants_apart_ang": 12.4, "vectors_ang": [[9.971, 5.757, 4.481], [-9.971, 5.757, 4.481], [0.0, -11.514, 4.481]]}, "structure": {"method": "r²SCAN in VASP 6.6.1 (our patched build), on a k-mesh of 2×2×2, shifted off Γ, with our own optimiser. PBEsol first relaxed 6 starts with no symmetry in a cell of 80 atoms: the dopant on its site, with its neighbours moved out or in, with a bond broken in either of two ways, and shaken. r²SCAN then relaxed the lowest few there, each with the symmetry that it nearly had, and the best once more with no symmetry and a bond stretched. The lowest, and up to three others that might be lower at this concentration, were then relaxed in this cell. A form with less symmetry is taken only if it's lower by about 0.03 eV. In r²SCAN, a dopant whose valence differs from the replaced atom's began with a moment, and unless one is given lost it, or was lower without it. A hybrid's own relaxation, which wasn't run, might trap a carrier that this leaves free.", "site": "Ga site, beside 6 O", "point_group": "1", "keeps_the_site's_symmetry": false, "dopant's_move_ang": 0.04, "bonds_ang": ["O 1.935", "O 2.009", "O 2.026", "O 2.088", "O 2.089", "O 2.109"], "the_replaced_atom's_bonds_ang": ["O 1.927", "O 1.927", "O 1.927", "O 2.071", "O 2.071", "O 2.071"], "atoms_near_the_dopant_ang": ["Ti 0.000 0.000 0.000", "O 0.749 -1.558 -0.871", "O 0.994 1.516 -0.866", "O -1.818 0.164 -0.878", "O 1.520 0.044 1.431", "O -0.789 1.327 1.407", "O -0.794 -1.320 1.439", "Ga -0.027 0.012 2.841", "Ga -0.036 -2.877 0.588", "Ga 2.481 1.478 0.569", "Ga -2.531 1.463 0.563", "Ga 2.493 -1.414 -1.690", "O 3.228 0.154 -0.845", "O -1.534 -2.851 -0.836", "Ga -2.532 -1.421 -1.671", "Ga -0.028 2.912 -1.676", "O -1.761 2.773 -0.839", "O 1.718 -0.100 -3.088", "O -1.004 -1.417 -3.083", "O -0.780 1.595 -3.088", "Ga 2.477 -1.413 2.232", "Ga -0.023 -2.862 -2.266", "Ga -0.027 2.900 2.228", "Ga 2.469 1.481 -2.262", "Ga -2.532 -1.425 2.231", "Ga -2.523 1.453 -2.262", "O 1.708 -2.973 1.392", "O 1.707 3.036 1.398", "O -3.500 0.022 1.397", "Ga -0.024 0.025 -3.908", "O 0.958 -1.420 3.648", "O 0.727 1.590 3.641", "O -1.765 -0.107 3.645"], "other_forms": [{"energy_over_it_eV": 0.19, "site": "Ga site, beside 6 O", "point_group": "3", "keeps_the_site's_symmetry": true, "dopant's_move_ang": 0.02, "bonds_ang": ["O 1.978", "O 1.978", "O 1.978", "O 2.089", "O 2.089", "O 2.089"]}], "notes": ["Another site or form lies close, and the other methods might prefer it."]}, "bands": {"method": "Each method is a self-consistent run in VASP 6.6.1 (our patched build) on the structure above, with a Gaussian smearing of 0.08 eV and no spin–orbit coupling. Our own script unfolds its orbitals by projecting them on the host's Bloch states. A doped cell's band edge is where most of the weight of the host's edge state has gone, so the dopant's own states may lie in the gap beyond it. Where the dopant splits degenerate states, an edge or valley is the mean of those that fold onto one k-point of the cell. Changes are from the same cell with no dopant, and an edge's own shift is against the mean potential at the cores of the host's atoms beyond the dopant's neighbours. A share on an atom is that of the weight within all the atoms' spheres. Carriers count as free where over half of their orbital (or 35%, if that gives a whole number of them) lies on the host's few states nearest the edge, or nearly all on its nearest dozen, and the edge itself holds some. Two filled orbitals that share one such state evenly count as one. The plane waves reach 430 eV, with the PAW files Ga_d_GW, O_GW and Ti_sv. The undoped host's Fermi surface for that many carriers comes from fine k-meshes of its primitive cell, in the same method, at 0 K, and gives the rigid bands' values. The unfolded band's shift and slope at one pair of k-points then give the values with the dopant, and those with the same carriers in a uniform background in its place. Those points lie away from the array's Bragg planes, on HSE06's surface for the nearest of 0.5, 1, 2 or 3 carriers in the cell. An ordered array also slows an orbital just by mixing in the host's states that it folds nearby, as a random alloy wouldn't. So the slope is divided by that which the same mixture of up to 14 of the nearest would have in the rigid bands. The Fermi level and the edges keep the array's repulsion between those states, except among nearly level ones, whose mean is taken. The optical mass is ne²/ε₀ωp², with ωp unscreened, so a measured plasma edge lies lower by about √ε∞. It has no enhancement by phonons. None of these functionals has the carriers' dynamical screening, which narrows a real doped crystal's gap, and only the hybrid has part of their exchange. The array folds host states near the conduction edge onto each other, and the dopant's self-consistent potential mixes them. The scattering potential is the root-mean-square matrix element between those that first become nearly level, about 1.04 eV from the edge and 0.59 Å⁻¹ apart, times the cell's volume. Where a second band is nearly level at the same wavevector, the mean includes the element with it too, which may be zero by symmetry. In the Born approximation the rate of scattering between them goes as its square. It isn't a mobility, and says nothing of scattering between other states. It's left out where the dopant mixes them strongly with further levels. Levels are from the doped cell's valence edge, and their ranges are over the k-points that were run. The dopant's own are the states with over a quarter of their weight on it, within the energies that were looked at.", "known_error": "The masses missed our check against measured plasma energies: for 10 pairs of host and dopant, HSE06's median error was 32%, and the meta-GGAs' 19 to 34%. In HSE06, Mo in In₂O₃ got no mass, and counts as a miss. P in Ge was within 1%, Sn in In₂O₃ about 10% too light, C in GaAs 45% too heavy, and Nb in SrTiO₃ 65% too light. Two labs' masses for Al in ZnO themselves differ by a factor of 1.8. The rise of the absorption edge, or of the Fermi level over the valence edge, missed our check: for 10 donors in oxides and GaN, HSE06's was always above the measured one, by a median of 0.24 eV, or 82%, and the meta-GGAs' by 0.23 to 0.29 eV. It had the right order in 39 of the 41 pairs of one lab's samples that differ by over 0.05 eV. The gap's narrowing by carriers missed our check: for Si in β-Ga₂O₃ and Zn in GaAs, HSE06 gave only about 12% of that inferred from measurements, and the meta-GGAs about 5%. Which of a dopant's carriers are bound, and its own levels, weren't checked against measurements, and one dopant in a cell can't be a mixture of charge states. Mo on 6.25% of In₂O₃'s In sites has no free electrons here in HSE06, though measured Mo-doped films have 2 to 5×10²⁰ cm⁻³. In our tests on F in ZnO and Al in Si, a cutoff of 620 eV with finer grids moved the meta-GGAs' change of gap, Fermi level and mass by at most 1%. For Al in 54 atoms of Si, a finer k-mesh moved HSE06's by 3%, 1% and under 1%. The array's shape matters. For 147 dopants in two shapes of cell, scaled to one concentration, r²SCAN's change of gap differed by a median of 0.012 eV (28% of it), and for one in ten by over 0.04 eV, or more than its own size. Between two shapes of cell, for 120 donors and acceptors in r²SCAN, the dopant's effect on the Fermi level differed by a median of 0.006 eV (2% of its depth), and for one in ten by over 0.04 eV (9%). Its effect on the mass differed by under 4% of the mass for nine in ten. ", "r²SCAN, a meta-GGA": {"k_mesh": "2×2×2, shifted off Γ", "spin": "It was started with a moment, and the array's moments are all parallel. An edge's level is the two spins' mean.", "outcome": "States that aren't host-like lie at the Fermi level and pin it, so each dopant gives about 0.12 free electrons to the host's conduction band, or 7.8×10¹⁹ cm⁻³. That is our estimate of what the band holds once it has one Fermi level with those states, whose own levels are held fixed. The run's coarse k-mesh counts 0.00. It's more sensitive still to the dopant's bonds, which are r²SCAN's in every method. ", "undoped_gap_eV": 3.513, "gap_change_eV": 0.06, "conduction_edge": {"shift_eV": 0.051, "weight_kept_percent": 99, "on_the_dopant_percent": 0.2, "minority_spin_over_majority_eV": 0.003}, "valence_edge": {"shift_eV": -0.009, "weight_kept_percent": 99, "on_the_dopant_percent": 0.1, "minority_spin_over_majority_eV": 0.001}, "free_electrons": {"with_the_dopant": {"fermi_level_above_the_conduction_edge_eV": 0.248, "fermi_level_above_the_valence_edge_eV": 3.821}, "undoped_with_rigid_bands": {"fermi_level_above_the_conduction_edge_eV": 0.253, "optical_mass_in_electron_masses": 0.276, "optical_mass_by_axis": {"across c": 0.273, "along c": 0.283}, "unscreened_plasma_energy_eV": 0.623, "states_at_the_fermi_level_per_eV_cm3": 5e+20}, "rigid_bands'_change_with_spin_orbit_coupling": {"fermi_level's_depth_eV": 0.0, "optical_mass_percent": 0}}, "conduction_band_at_the_level_that_one_electron_for_each_dopant_would_reach": {"slope_over_the_undoped_band's": 0.98, "with_only_the_seven_nearest_put_down_to_the_array": 0.98, "with_the_array's_own_slowing": 0.97, "weight_kept_percent": 97, "on_the_dopant_percent": 0.9, "mostly_in_its_shell": "d", "on_the_replaced_atom_when_undoped_percent": 0.8}, "scattering_potential_for_electrons_eV_ang3": 42.0, "dopant's_own_levels": [{"shell": "d", "lies": "in the conduction band", "spin": "majority", "mean_eV": 3.8, "range_eV": [3.8, 3.8], "filled_percent": 100, "on_the_dopant_percent": 87}, {"shell": "d", "lies": "in the conduction band", "spin": "majority", "mean_eV": 4.76, "range_eV": [4.69, 4.91], "filled_percent": 0, "on_the_dopant_percent": 81}, {"shell": "d", "lies": "in the conduction band", "spin": "minority", "mean_eV": 5.33, "range_eV": [5.27, 5.4], "filled_percent": 0, "on_the_dopant_percent": 82}, {"shell": "d", "lies": "in the conduction band", "spin": "minority", "mean_eV": 6.37, "range_eV": [6.29, 6.41], "filled_percent": 0, "on_the_dopant_percent": 53}, {"shell": "d", "lies": "in the conduction band", "spin": "majority", "mean_eV": 6.52, "range_eV": [6.49, 6.56], "filled_percent": 0, "on_the_dopant_percent": 36}], "energies_looked_at_eV": [-1.2, 7.1], "notes": ["The sampled k-points lie too far beyond this Fermi surface to give a mass with the dopant."]}, "TASK, a meta-GGA made for band gaps": {"k_mesh": "2×2×2, shifted off Γ", "spin": "It was started with a moment, and the array's moments are all parallel. An edge's level is the two spins' mean.", "outcome": "It gives no free carriers.", "moment_bohr_magnetons": {"cell": 1.0, "in_the_dopant's_sphere": 0.94, "in_its_neighbours'": -0.09}, "undoped_gap_eV": 4.573, "gap_change_eV": 0.06, "conduction_edge": {"shift_eV": 0.052, "weight_kept_percent": 99, "on_the_dopant_percent": 0.2, "minority_spin_over_majority_eV": 0.007}, "valence_edge": {"shift_eV": -0.008, "weight_kept_percent": 99, "on_the_dopant_percent": 0.1, "minority_spin_over_majority_eV": 0.0}, "gap_between_the_cell's_filled_and_empty_bands_at_the_k_points_run_eV": 0.422, "conduction_band_at_the_level_that_one_electron_for_each_dopant_would_reach": {"slope_over_the_undoped_band's": 0.98, "with_only_the_seven_nearest_put_down_to_the_array": 0.98, "with_the_array's_own_slowing": 0.98, "weight_kept_percent": 97, "on_the_dopant_percent": 1.1, "mostly_in_its_shell": "d", "on_the_replaced_atom_when_undoped_percent": 0.9}, "scattering_potential_for_electrons_eV_ang3": 41.0, "impurity_bands_in_the_gap": [{"spin": "majority", "mean_eV": 4.21, "range_eV": [4.21, 4.21], "filled_percent": 100, "on_the_dopant_percent": 88, "on_its_neighbours_percent": 6, "can_hold_electrons": 1}], "dopant's_own_levels": [{"shell": "d", "lies": "in the gap", "spin": "majority", "mean_eV": 4.21, "range_eV": [4.21, 4.21], "filled_percent": 100, "on_the_dopant_percent": 88}, {"shell": "d", "lies": "in the conduction band", "spin": "majority", "mean_eV": 5.13, "range_eV": [5.07, 5.22], "filled_percent": 0, "on_the_dopant_percent": 71}, {"shell": "d", "lies": "in the conduction band", "spin": "minority", "mean_eV": 6.11, "range_eV": [6.01, 6.2], "filled_percent": 0, "on_the_dopant_percent": 80}, {"shell": "d", "lies": "in the conduction band", "spin": "minority", "mean_eV": 7.05, "range_eV": [7.04, 7.06], "filled_percent": 0, "on_the_dopant_percent": 79}, {"shell": "d", "lies": "in the conduction band", "spin": "majority", "mean_eV": 7.09, "range_eV": [7.06, 7.12], "filled_percent": 0, "on_the_dopant_percent": 62}, {"shell": "d", "lies": "in the conduction band", "spin": "majority", "mean_eV": 7.45, "range_eV": [7.41, 7.48], "filled_percent": 0, "on_the_dopant_percent": 52}, {"shell": "d", "lies": "in the conduction band", "spin": "minority", "mean_eV": 7.94, "range_eV": [7.86, 8.05], "filled_percent": 0, "on_the_dopant_percent": 33}], "energies_looked_at_eV": [-1.2, 8.1], "notes": ["The cell's own gap is narrower than that between these edges, since other states lie between them."]}, "LAK, a meta-GGA made for gaps and bonding": {"k_mesh": "2×2×2, shifted off Γ", "spin": "It was started with a moment, and the array's moments are all parallel. An edge's level is the two spins' mean.", "outcome": "It gives no free carriers.", "moment_bohr_magnetons": {"cell": 1.0, "in_the_dopant's_sphere": 0.88, "in_its_neighbours'": -0.01}, "undoped_gap_eV": 3.834, "gap_change_eV": 0.06, "conduction_edge": {"shift_eV": 0.051, "weight_kept_percent": 98, "on_the_dopant_percent": 0.4, "minority_spin_over_majority_eV": 0.003}, "valence_edge": {"shift_eV": -0.009, "weight_kept_percent": 99, "on_the_dopant_percent": 0.1, "minority_spin_over_majority_eV": 0.001}, "gap_between_the_cell's_filled_and_empty_bands_at_the_k_points_run_eV": 0.068, "conduction_band_at_the_level_that_one_electron_for_each_dopant_would_reach": {"slope_over_the_undoped_band's": 0.97, "with_only_the_seven_nearest_put_down_to_the_array": 0.97, "with_the_array's_own_slowing": 0.97, "weight_kept_percent": 96, "on_the_dopant_percent": 1.8, "mostly_in_its_shell": "d", "on_the_replaced_atom_when_undoped_percent": 0.9}, "scattering_potential_for_electrons_eV_ang3": 44.0, "impurity_bands_in_the_gap": [{"spin": "majority", "mean_eV": 3.83, "range_eV": [3.82, 3.83], "filled_percent": 100, "on_the_dopant_percent": 88, "on_its_neighbours_percent": 6, "can_hold_electrons": 1}], "dopant's_own_levels": [{"shell": "d", "lies": "in the gap", "spin": "majority", "mean_eV": 3.83, "range_eV": [3.83, 3.83], "filled_percent": 100, "on_the_dopant_percent": 88}, {"shell": "d", "lies": "in the conduction band", "spin": "majority", "mean_eV": 4.96, "range_eV": [4.91, 5.01], "filled_percent": 0, "on_the_dopant_percent": 86}, {"shell": "d", "lies": "in the conduction band", "spin": "minority", "mean_eV": 5.58, "range_eV": [5.53, 5.64], "filled_percent": 0, "on_the_dopant_percent": 83}, {"shell": "d", "lies": "in the conduction band", "spin": "minority", "mean_eV": 6.56, "range_eV": [6.55, 6.57], "filled_percent": 0, "on_the_dopant_percent": 70}, {"shell": "d", "lies": "in the conduction band", "spin": "majority", "mean_eV": 6.78, "range_eV": [6.74, 6.81], "filled_percent": 0, "on_the_dopant_percent": 47}], "energies_looked_at_eV": [-1.2, 7.4], "notes": ["The cell's own gap is narrower than that between these edges, since other states lie between them."]}, "no_result": {"HSE06": "It wasn't run in this cell."}}, "run_times": ["PBEsol relaxation of a doped cell in VASP, 6 runs (80 atoms): 283 to 1,175 s each on 16 vCPUs (AMD EPYC, Intel Xeon).", "r²SCAN relaxation of a doped cell in VASP, 8 runs (80 to 160 atoms): 2,952 to 9,640 s each on 32 vCPUs (AMD EPYC, Intel Xeon).", "r²SCAN bands of the doped cell in VASP (160 atoms): 5,088 s on 32 vCPUs (AMD EPYC).", "r²SCAN bands of the undoped cell in VASP (160 atoms): 1,149 s on 32 vCPUs (Intel Xeon).", "TASK bands of the doped cell in VASP (160 atoms): 5,592 s on 32 vCPUs (AMD EPYC).", "TASK bands of the undoped cell in VASP (160 atoms): 1,500 s on 32 vCPUs (Intel Xeon).", "LAK bands of the doped cell in VASP (160 atoms): 5,054 s on 32 vCPUs (AMD EPYC).", "LAK bands of the undoped cell in VASP (160 atoms): 1,564 s on 32 vCPUs (AMD EPYC).", "r²SCAN stress of the doped cell in VASP (160 atoms): 6,593 s on 32 vCPUs (AMD EPYC).", "r²SCAN stress of the undoped cell in VASP (160 atoms): 1,214 s on 32 vCPUs (AMD EPYC)."]}